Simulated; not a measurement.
{"conductor": "Ta (bcc)", "boundary": "Σ61 (11 1 0)[001] symmetric tilt boundary", "disorientation_deg": 10.4, "series": ["The resistance of grain boundaries in Ta (bcc): symmetric tilt about [001]", "The resistance of the Σ61 (11 1 0)[001] symmetric tilt boundary in cubic conductors"], "method": "Landauer transmission at zero bias between two semi-infinite perfect crystals, from plane-wave PAW DFT in our DFT code, in r²SCAN, PBEsol, LAK (the meta-GGA of Lebeda, Aschebrock and Kümmel) and PBEsol+SOC (with spin–orbit coupling), all on one structure. The junction's potential comes from a slab of 191 atoms, with about 15 Å or more of each crystal, k-points that span 38 Å or more, a Gaussian smearing of 0.1 eV and no search for lower electronic states. Each crystal's potential comes from a bulk run of its own. The plane waves fade out smoothly around 330 eV in r²SCAN, 300 eV in PBEsol, 570 eV in LAK and 300 eV in PBEsol+SOC. The conductance per area, G, is averaged over the electrons' energies at 300 K, with the atoms at rest, and is summed over 281 inequivalent k-points in r²SCAN, which the program refined. With G₁ and G₂ the perfect crystals' ballistic conductances, the specific resistance is 1/G − (1/G₁ + 1/G₂)/2, a formula that takes the arriving electrons' directions to be randomised. 1 fΩ m² is 10⁻¹⁵ Ω m². In r²SCAN, PBEsol, LAK and PBEsol+SOC we left out the program's second self-consistent run, at 300 K and on refined k-points.", "structure_found_by": "The clean boundary is flat, ordered and at 0 K. 10,258 trials on interatomic potentials, ranked by the learned potential PET-MAD, proposed its forms. r²SCAN relaxed the best in a periodic bicrystal, whose boundaries are about 15 Å apart, and this is the lowest that ended soundly, or the simplest that ties with it. It was then set between two perfect crystals at r²SCAN's lattice, which were held at the offset of that bicrystal's grains, and r²SCAN relaxed the 27 Å between them again, in a slab with about 7 Å or more of each.", "tests": "On 15 ordered grain boundaries in 11 conductors, 25 Å of each crystal in the slab changed the resistance by at most 0.5%. Relaxing a region about 10 Å thicker around each of those boundaries changed its resistance by at most 2%. As a second code, SIESTA with TBtrans repeated 200 of our smaller ordered boundaries in PBEsol, on the same structures and by the same formula. Of those, 95 had a guest, and 183 were drawn at random. It gave no result on 2 more. Our DFT code's whole resistance differed from SIESTA's by a median 1.3%, and by at most 20%.", "lab_check": "This method missed its lab check. As a share of what measured polycrystals show for each boundary crossed, which is itself uncertain by up to twofold, the median resistance of clean coincidence boundaries was about 90% in Al, 20% in Cu and 20% in Ni. Against less certain measurements it was about 50% in Au and 80% in Mo. Aluminium's coherent twin resisted 9 times as much as in its one measurement, in each of two programs. Earlier studies by this method missed too, as real boundaries in bulk metals resisted more than the calculated ones.", "results": {"r²SCAN": {"specific_resistance_fOhm_m2": 0.324, "conductance_per_fOhm_m2": 1.125, "perfect_crystal's_ballistic_conductance_per_fOhm_m2": 1.77, "percent_of_channels_reflected": 36.4, "program's_estimate_of_the_k_sum's_error_in_the_conductance_percent": 0.9}, "PBEsol": {"specific_resistance_fOhm_m2": 0.303, "conductance_per_fOhm_m2": 1.171, "perfect_crystal's_ballistic_conductance_per_fOhm_m2": 1.82, "percent_of_channels_reflected": 35.5, "program's_estimate_of_the_k_sum's_error_in_the_conductance_percent": 0.9}, "LAK": {"specific_resistance_fOhm_m2": 0.344, "conductance_per_fOhm_m2": 1.071, "perfect_crystal's_ballistic_conductance_per_fOhm_m2": 1.69, "percent_of_channels_reflected": 36.8, "program's_estimate_of_the_k_sum's_error_in_the_conductance_percent": 0.8}, "PBEsol+SOC": {"specific_resistance_fOhm_m2": 0.31, "conductance_per_fOhm_m2": 1.159, "perfect_crystal's_ballistic_conductance_per_fOhm_m2": 1.81, "percent_of_channels_reflected": 35.9, "program's_estimate_of_the_k_sum's_error_in_the_conductance_percent": 0.9}}, "range_across_methods_as_percent_of_their_mean": 12.5, "resistivity_that_one_such_boundary_across_a_line_every_10_nm_would_add_uOhm_cm": {"r²SCAN": 3.24, "PBEsol": 3.03, "LAK": 3.44, "PBEsol+SOC": 3.1}, "copper_calculated_likewise": {"boundary": "Σ5 (210)[001] symmetric tilt boundary", "specific_resistance_fOhm_m2": {"r²SCAN": 0.142, "PBEsol": 0.14, "LAK": 0.146}, "this_boundary's_over_that": {"r²SCAN": 2.3, "PBEsol": 2.2, "LAK": 2.4}}, "the_boundary": {"about": "In r²SCAN, for the clean boundary in the periodic bicrystal. A bond joins atoms within 3.99 Å. An atom is disturbed if its neighbours lie, as a root mean square, over a tenth of the shortest bond from their places in either grain.", "lattice_constants_A": [3.305, 3.305, 3.305], "energy_J_m2": 0.934, "excess_volume_A3_per_A2": 0.11, "repeat's_area_A2": 60.3, "the_boundary's_plane_is": "a mirror", "disturbed_atoms_per_nm2": 9.9, "net_bonds_missing_per_nm2": 5.0, "shortest_distances_A": {"bicrystal": {"Ta–Ta": 2.64}, "bulk": {"Ta–Ta": 2.86}}}, "its_electrons": {"method": "r²SCAN", "percent_reflected_at_0.15_eV_below_the_Fermi_level_at_it_and_0.15_eV_above": [38, 36, 36], "least_and_most_Bader_charge_e": {"between_the_crystals": {"Ta": [-0.19, 0.19]}, "in_the_lower_crystal": {"Ta": -0.01}}}, "structure": {"repeat_in_the_plane_A": [[3.3048, 0.0, 0.0], [-1.6524, 18.2515, 0.0]], "lower_crystal": {"fills_the_heights_below_A": 1.7, "vectors_A": [[3.3048, 0.0, 0.0], [1.6524, 18.2515, 0.0], [0.0, -3.2912, 0.2992]], "atoms_A": [["Ta", -0.826, 10.771, 7.534]]}, "atoms_between_A": [["Ta", 2.479, 0.303, 1.844], ["Ta", 0.826, 15.266, 2.139], ["Ta", 0.826, 11.97, 2.439], ["Ta", 0.826, 8.671, 2.742], ["Ta", 0.826, 5.373, 3.048], ["Ta", 0.826, 2.092, 3.35], ["Ta", -0.826, 17.069, 3.636], ["Ta", -0.826, 13.777, 3.927], ["Ta", -0.826, 10.463, 4.227], ["Ta", 2.479, 7.155, 4.535], ["Ta", 2.479, 3.871, 4.855], ["Ta", 2.479, 0.608, 5.154], ["Ta", 0.826, 15.593, 5.435], ["Ta", 0.826, 12.28, 5.708], ["Ta", 0.826, 8.94, 6.024], ["Ta", 0.826, 5.637, 6.352], ["Ta", 0.826, 2.384, 6.676], ["Ta", -0.826, 17.399, 6.96], ["Ta", -0.826, 14.112, 7.202], ["Ta", -0.826, 10.762, 7.474], ["Ta", 2.479, 7.402, 7.82], ["Ta", 2.479, 4.134, 8.197], ["Ta", 2.479, 0.922, 8.513], ["Ta", 0.826, 15.948, 8.738], ["Ta", 0.826, 12.621, 8.926], ["Ta", 0.826, 9.201, 9.242], ["Ta", 0.826, 5.879, 9.665], ["Ta", 0.826, 2.667, 10.069], ["Ta", -0.826, 17.751, 10.337], ["Ta", -0.826, 14.469, 10.458], ["Ta", -0.826, 11.087, 10.629], ["Ta", 2.479, 7.657, 11.067], ["Ta", 2.479, 4.379, 11.585], ["Ta", 2.479, 1.287, 11.978], ["Ta", 0.826, 16.271, 12.062], ["Ta", 0.826, 12.947, 12.124], ["Ta", 0.826, 9.553, 12.34], ["Ta", 0.826, 6.051, 12.981], ["Ta", 0.826, 3.066, 13.675], ["Ta", -0.826, 18.027, 13.706], ["Ta", -0.826, 14.712, 13.723], ["Ta", -0.826, 11.406, 13.753], ["Ta", 2.479, 7.913, 14.044], ["Ta", 2.479, 4.857, 15.368], ["Ta", 2.479, 1.476, 15.368], ["Ta", 0.826, 9.815, 15.368], ["Ta", 0.826, 16.393, 15.368], ["Ta", 0.826, 13.097, 15.368], ["Ta", 2.479, 7.913, 16.691], ["Ta", -0.826, 11.406, 16.982], ["Ta", -0.826, 14.712, 17.012], ["Ta", -0.826, 18.027, 17.029], ["Ta", 0.826, 3.066, 17.06], ["Ta", 0.826, 6.051, 17.754], ["Ta", 0.826, 9.553, 18.395], ["Ta", 0.826, 12.947, 18.611], ["Ta", 0.826, 16.271, 18.673], ["Ta", 2.479, 1.287, 18.757], ["Ta", 2.479, 4.379, 19.15], ["Ta", 2.479, 7.657, 19.668], ["Ta", -0.826, 11.087, 20.106], ["Ta", -0.826, 14.469, 20.277], ["Ta", -0.826, 17.751, 20.398], ["Ta", 0.826, 2.667, 20.666], ["Ta", 0.826, 5.879, 21.07], ["Ta", 0.826, 9.201, 21.493], ["Ta", 0.826, 12.621, 21.81], ["Ta", 0.826, 15.948, 21.998], ["Ta", 2.479, 0.922, 22.222], ["Ta", 2.479, 4.134, 22.538], ["Ta", 2.479, 7.402, 22.916], ["Ta", -0.826, 10.762, 23.261], ["Ta", -0.826, 14.112, 23.533], ["Ta", -0.826, 17.399, 23.775], ["Ta", 0.826, 2.384, 24.059], ["Ta", 0.826, 5.637, 24.383], ["Ta", 0.826, 8.94, 24.712], ["Ta", 0.826, 12.28, 25.027], ["Ta", 0.826, 15.593, 25.3], ["Ta", 2.479, 0.608, 25.581], ["Ta", 2.479, 3.871, 25.88], ["Ta", 2.479, 7.155, 26.2], ["Ta", -0.826, 10.463, 26.508], ["Ta", -0.826, 13.777, 26.808], ["Ta", -0.826, 17.069, 27.099], ["Ta", 0.826, 2.092, 27.385], ["Ta", 0.826, 5.373, 27.687], ["Ta", 0.826, 8.671, 27.993], ["Ta", 0.826, 11.97, 28.296], ["Ta", 0.826, 15.266, 28.596], ["Ta", 2.479, 0.303, 28.891]], "upper_crystal": {"fills_the_heights_above_A": 29.035, "vectors_A": [[-3.3048, 0.0, 0.0], [-1.6524, -18.2515, 0.0], [0.0, 3.2912, 0.2992]], "atoms_A": [["Ta", 2.479, 7.48, 22.902]]}}, "run_times": ["r²SCAN relaxation between two leads, in our DFT code (137 atoms): 21 s on one H100.", "r²SCAN transmission in our DFT code (191 atoms): 209 s on one H100.", "PBEsol transmission in our DFT code (191 atoms): 223 s on one H100.", "LAK transmission in our DFT code (191 atoms): 200 s on one H100.", "PBEsol+SOC transmission in our DFT code (191 atoms): 1,108 s on one H100."]}